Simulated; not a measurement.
{"material": "amorphous Si₆₃Ba₃₇ oxynitride with 51% N", "nominal_atomic_percent": {"Ba": 16.1, "N": 28.81, "O": 27.68, "Si": 27.41}, "how_its_cells_were_made": "The learned potential PET-MAD-S 1.6 cooled 6 melts of about 100 atoms (starting temperature 3600 to 4300 K) at 80 to 94 K/ps, with its pressure corrected to DFT's, to 45% of their starting temperature, and then to 300 K in a few ps. VASP, in r²SCAN+rVV10 without spin, then relaxed each glass's atoms and volume at 0 K. Springs kept the hot anions from pairing. So fast a quench leaves more disorder than a real glass has, and the composition may really crystallise or unmix.", "cell": "Number 6 of 6. One cell's values scatter about the glass's.", "atoms_in_the_cell": {"Ba": 15, "N": 28, "O": 27, "Si": 27}, "structure": {"method": "A learned potential's quench, last relaxed in r²SCAN+rVV10 by our DFT code.", "cubic_cell_side_angstrom": 11.387, "positions_angstrom": {"Ba": [[10.96, 3.02, 9.78], [5.12, 3.66, 2.6], [9.45, 7.97, 8.15], [7.83, 6.29, 0.29], [2.38, 0.4, 0.58], [2.27, 6.64, 3.99], [6.17, 6.88, 4.62], [1.94, 6.19, 7.88], [9.84, 0.54, 2.31], [1.85, 7.46, 11.36], [3.25, 0.42, 4.69], [3.54, 2.49, 8.67], [6.94, 10.5, 6.26], [6.84, 1.75, 10.21], [0.26, 2.9, 5.88]], "N": [[4.47, 7.41, 6.72], [7.25, 11.25, 1.09], [2.68, 4.01, 1.7], [6.66, 4.32, 5.21], [10.66, 9.36, 5.94], [1.99, 8.41, 6.07], [9.49, 0.61, 5.75], [4.91, 6.73, 0.18], [6.51, 9.0, 10.85], [4.8, 10.92, 2.7], [8.28, 10.29, 8.94], [9.03, 3.42, 6.36], [4.14, 10.24, 6.84], [1.01, 11.19, 6.26], [0.35, 4.56, 3.11], [8.94, 8.92, 0.76], [4.16, 8.54, 9.38], [8.58, 2.31, 3.74], [10.86, 11.03, 8.23], [2.44, 2.91, 4.29], [6.03, 3.36, 7.93], [10.81, 7.01, 4.6], [8.19, 4.87, 9.04], [2.5, 11.04, 8.99], [9.0, 4.99, 3.87], [5.43, 6.05, 8.9], [3.02, 5.02, 10.31], [5.49, 11.01, 9.1]], "O": [[11.01, 8.36, 10.42], [1.12, 1.8, 8.04], [4.1, 5.05, 4.61], [8.61, 5.84, 6.52], [5.05, 1.58, 0.93], [0.93, 1.87, 2.34], [4.09, 9.17, 0.82], [5.8, 4.27, 10.45], [4.24, 8.34, 3.51], [9.83, 3.46, 1.51], [9.16, 1.45, 9.48], [8.27, 8.44, 5.15], [6.57, 8.52, 8.19], [6.45, 8.77, 2.06], [10.74, 4.93, 7.94], [10.2, 6.03, 1.83], [2.55, 4.19, 6.67], [10.13, 9.2, 3.31], [1.15, 9.83, 3.87], [6.97, 1.7, 5.91], [1.96, 2.59, 10.8], [10.27, 10.96, 10.83], [7.4, 4.18, 1.82], [0.56, 4.72, 0.22], [0.16, 9.92, 1.27], [0.98, 7.74, 2.21], [4.56, 2.66, 5.79]], "Si": [[10.35, 9.42, 0.06], [1.65, 3.26, 2.84], [10.46, 5.8, 3.54], [6.12, 3.13, 6.27], [6.72, 9.83, 9.34], [11.01, 4.62, 1.55], [3.41, 3.81, 5.34], [9.15, 4.69, 7.64], [10.59, 11.02, 6.51], [0.94, 9.6, 5.55], [9.57, 11.29, 9.35], [4.86, 9.25, 2.35], [1.18, 0.16, 8.03], [2.22, 4.04, 0.1], [4.0, 10.31, 8.61], [8.28, 4.65, 5.38], [4.66, 5.54, 10.42], [5.76, 0.34, 1.61], [4.93, 8.31, 11.0], [6.49, 4.65, 8.87], [8.6, 3.67, 2.76], [8.56, 1.97, 5.42], [7.41, 9.55, 0.87], [3.56, 8.75, 6.41], [5.18, 7.59, 8.25], [9.83, 8.39, 4.75], [0.25, 9.06, 2.68]]}}, "density": {"method": "The volume that VASP's r²SCAN+rVV10 gave after the learned potential's quench.", "known_error": "It was 4% from the measured density (root mean square) in 45 oxide glasses and dense films.", "g_per_cm3": 4.1}, "thermal_conductivity": {"method": "Calculated by the harmonic theory of Allen and Feldman, in r²SCAN+rVV10 without spin, by our plane-wave PAW DFT code. That relaxed the cell's atoms again at its volume, to 0.003 eV/Å, and found its force constants by perturbation theory, at 500 eV and Γ. They were interpolated to 4×4×4 wavevectors, with the long-ranged forces of the Born charges. A mode's diffusivity sums its couplings to the others by the heat flux, and we gave that sum's delta function a Gaussian's standard deviation of 1.4 meV, which is four spacings of the lower half of the modes. The modes have Bose–Einstein statistics, and the structure is frozen at every temperature. Anharmonicity, the long free paths of sound waves, any electrons' heat and a film's interfaces are left out.", "known_error": "It usually reads low, and it failed its check on films. For about 55 bulk oxide glasses at room temperature, it gave a median 0.8 of the measured value, and 0.65 to 1.1 for eight in ten. About a quarter of those were measured as diffusivities, which we multiplied by our own heat capacities. For 19 oxide and nitride films the median was 0.8 too, but that range was 0.5 to 1.6, and it predicted the changes between one laboratory's films no better than assuming none. In–Zn and In–Ga–Zn oxides read 0.45 to 0.75, and no oxide of Hf or Zr could be checked. Other temperatures are nearly unchecked, and the cold values can be much lower still, as Si₃N₄'s was at 100 K.", "at_300_k_w_per_m_k": 0.566, "along_x_y_and_z_at_300_k_w_per_m_k": [0.687, 0.447, 0.563], "by_temperature_w_per_m_k": {"100 K": 0.295, "150 K": 0.396, "200 K": 0.47, "250 K": 0.525, "300 K": 0.566, "400 K": 0.621, "500 K": 0.655, "600 K": 0.677}}, "dielectric_response": {"method": "Perturbation theory in r²SCAN+rVV10 by our DFT code, on a shifted 2×2×2 mesh, with the ions' part from the harmonic modes at Γ. One soft mode can dominate that part in a cell.", "known_error": "These weren't themselves checked against measurements. In 356 oxide cells both constants were a median 2% above those of a method in VASP, whose static constant erred by about 25% against measured oxides. That one was 1.6 to 1.8 times too high for five of nine films with much La or Zr, and only 0.4 to 0.6 of the four highest measured constants, those of Nb₂O₅, SrTa₂O₆, LaLuO₃ and a bismuth borate.", "electronic_dielectric_constant": 3.47, "static_dielectric_constant": 11.6, "mean_born_charges_e": {"Ba": 2.71, "N": -2.35, "O": -2.03, "Si": 2.96}}, "run_times": ["r²SCAN+rVV10 relaxation, perturbation theory with a field and Allen–Feldman sums in our DFT code (97 atoms): 308 s on 16 vCPUs (AMD EPYC)."]}